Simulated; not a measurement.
{"formula": "ZrO2", "space_group": "P4_2/nmc", "property": "the electronic and static permittivities, Born charges and optical vibrations at Γ", "method": {"name": "the dielectric response, starting from the crystal as relaxed in PBE+D3", "program": "our DFT code", "run_in": "PBE+D3", "as_run": ["Our DFT code calculated the response to a field and the vibrations at Γ by perturbation theory in PBE+D3, for the relaxed crystal."], "by_quantity": ["birefringence: PBE+D3, of the electrons alone, at long wavelengths; in size", "refractive index: PBE+D3, of the electrons alone, at long wavelengths"], "in_general": "Perturbation theory gives the electronic permittivity and, except in most magnets, the Born charges. Where it can't take the ground state's functional, another stands in. Harmonic vibrations give the ions' part. Against measurements, r²SCAN's electronic permittivity was typically 5% off (HSE06's 2%), at worst 31% high or 66% low, and the top frequency 3%. Across 120 crystals, r²SCAN's static permittivity was typically 4% off below 20, and 21% above. Our DFT code gives the electrons' response and force constants. A repeat uses VASP. Our own scripts take slopes where runs give only forces or Berry phases, impose symmetry and sum rules, find the modes, and apply Gonze and Lee's formulas."}, "notes": ["Our DFT code calculated the response to a field and the vibrations at Γ by perturbation theory in PBE+D3, for the relaxed crystal."], "values": {"electronic_permittivity": 5.5, "static_permittivity": 61.4, "refractive_index": 2.346, "birefringence": 0.142, "lowest_optical_vibration_at_Γ_in_cm⁻¹": 98, "highest_vibration_at_Γ_without_the_longitudinal_shift_in_cm⁻¹": 634, "highest_vibration_at_Γ_with_the_longitudinal_shift_in_cm⁻¹": 725}, "structure": {"origin_choice": 2, "cell": {"a": 3.601, "c": 5.223}, "sites": [["Zr", "2a", 0.75, 0.25, 0.75], ["O", "4d", 0.25, 0.25, 0.0522]], "relaxed_in": "PBE+D3", "starting_structure": "a calculated one from the Materials Project"}, "notes_on_the_results": {"notes": ["Electronic permittivity ε∞, with the ions held: 5.72 in the plane of a and b and 5.07 along c, with a mean of 5.50. Well below the gap and above the vibrations, the mean gives a refractive index of 2.346, and the birefringence is 0.142, with the lower index for a field along c.", "Born charges in e, as means over directions: Zr +5.49 (principal values +4.90, +5.78 and +5.78), O −2.74 (principal values −3.71, −2.45 and −2.07).", "Static permittivity, with the ions free and the cell held: 82.6 in the plane of a and b and 18.9 along c, with a mean of 61.4. Of the 55.9 that the ions add to the mean, 45.9 comes from the vibration at 98 cm⁻¹ (kinetic energy 86% O and 14% Zr), 5.39 from that at 432 cm⁻¹ (88% O and 12% Zr) and 4.61 from that at 326 cm⁻¹ (74% O and 26% Zr). The polar vibrations' mean frequency, weighted by what each adds and taken over inverse squares, is 108 cm⁻¹.", "Optical vibrations at Γ, without the longitudinal shift, in cm⁻¹: 98* (×2), 130 (×2), 291, 297, 326*, 430 (×2), 432* (×2), 583, 633 (×2), 634. Those marked * are infrared-active. The lowest one's kinetic energy is 86% O and 14% Zr, and the highest one's 100% O. With the field that a long polar wave brings, the highest frequency in any direction is 725 cm⁻¹, and that vibration's kinetic energy is 78% O and 22% Zr."]}, "run_times": {"this_calculation": ["Our DFT code, PBE+D3 DFPT Γ-point phonons, permittivity and Born charges with their ground state (6 atoms, 150 k-points, 600-point k-mesh for the field's response in a reduced basis): 30 s on 4 vCPUs (AMD EPYC)."]}}